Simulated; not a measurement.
{"formula": "Tl2HfBr2Cl4", "space_group": "C2/m", "property": "orbital make-up of the electronic states", "method": {"name": "r²SCAN+rVV10, with Löwdin's projections of the states", "program": "our DFT code", "known_error": "In our tests on 61 crystals, our DFT code and VASP agreed within 0.05 eV on a centre and 1 point on a share nine times in ten, but another choice of orbitals often changes a share by 10 to 60% of itself, and typically moves a centre by 0.1 eV, or by 0.3 for an early metal's d and 0.7 for a metal's p."}, "notes": ["Our DFT code projects the states on free atoms' orbitals, made orthogonal by Löwdin's method, and our own script averages over energy, so counts and shares are approximate.", "A shell's centre is the mean energy of the middle 80% of its filled states, over all its element's atoms, and its marks are the means around their 10% and 90% points. Its count includes its share of the bonds, so a formally empty shell has one too.", "Energies are from the valence-band top, and states are counted down to −17 eV. A shell may have gaps between its marks, so its centre is a mean and needn't be a level. Weight in a distant band can pull a mark far out, and the centre too.", "The shares of the highest filled and the lowest empty state are means over any states that are degenerate with them. Those within 0.3 eV can differ, since a flatter band nearby can outweigh that state.", "The rest of the states lies in shells that aren't named, such as most elements' outer s, or in no orbital, as between the atoms. Most metals' empty p shells aren't projected on, so their neighbours' counts and shares take in part of that weight.", "These states are calculated without spin–orbit coupling, which would split Br 4p, Hf 5d and Tl 6p.", "The remaining notes are on the crystal's structure and ground state.", "The gap of a halide in r²SCAN+rVV10 is typically 25 to 35% too narrow, by our tests."], "structure": {"cell": {"a": 12.6, "b": 7.009, "c": 7.064, "beta": 124.54}, "sites": [["Tl", "4i", 0.2475, 0, 0.7689], ["Hf", "2a", 0, 0, 0], ["Br", "4i", 0.2508, 0, 0.2951], ["Cl", "8j", 0.0201, 0.2452, 0.7773]], "relaxed_in": "r²SCAN+rVV10", "starting_structure": "a calculated one from the Alexandria database"}, "values": {"filled_shells": {"Tl 6s": {"electrons_per_atom": 2.0, "centre_eV": -2.95, "lower_mark_eV": -4.2, "upper_mark_eV": -0.4}, "Tl 6p": {"electrons_per_atom": 0.7, "centre_eV": null, "lower_mark_eV": null, "upper_mark_eV": -0.9}, "Hf 5d": {"electrons_per_atom": 2.4, "centre_eV": null, "lower_mark_eV": null, "upper_mark_eV": -1.6}, "Br 4p": {"electrons_per_atom": 5.3, "centre_eV": -1.29, "lower_mark_eV": -3.1, "upper_mark_eV": -0.3}, "Cl 3p": {"electrons_per_atom": 5.4, "centre_eV": -1.85, "lower_mark_eV": -3.5, "upper_mark_eV": -0.6}}, "shares_within_0.3_eV_of_the_valence_band_top_percent": {"Br 4p": 55, "Cl 3p": 28, "Tl 6s": 15, "Tl 6p": 1, "Hf 5d": 1, "the rest": 1}, "shares_within_0.3_eV_of_the_conduction_band_bottom_percent": {"Hf 5d": 71, "Tl 6p": 13, "Cl 3p": 8, "Br 4p": 4, "the rest": 4}, "shares_of_the_highest_filled_state_percent": {"Br 4p": 54, "Cl 3p": 23, "Tl 6s": 22}, "shares_of_the_lowest_empty_state_percent": {"Hf 5d": 78, "Tl 6p": 11, "Cl 3p": 5, "Br 4p": 2, "the rest": 4}}, "ground_state": {"method": "r²SCAN+rVV10", "program": "our DFT code", "energy_above_hull_meV_per_atom": 2, "magnetic_order": "none"}, "notes_on_the_results": {"notes": ["Part of Tl 6p lies far down, among the s bands, which pull its lower mark down to −14.2 eV, and can pull its centre too, which comes out at −4.64 eV, so neither is given as a value.", "Part of Hf 5d lies far down, among the s bands, which pull its lower mark down to −13.5 eV, and can pull its centre too, which comes out at −3.71 eV, so neither is given as a value."]}, "run_times": {"this_property": ["Our DFT code, r²SCAN+rVV10 single point with density of states (9 atoms, 5×5×5 k-mesh, 1,210-point k-mesh for the density of states): 49 s on 16 vCPUs (Intel Xeon)."]}}